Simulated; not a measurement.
{"subject": "Segregation of Mg in place of Ir to the Σ5 (310)[001] symmetric tilt boundary of IrAl (CsCl type)", "series": ["Guests in place of Ir at the Σ5 (310)[001] symmetric tilt boundary of IrAl (CsCl type), in which the guest changes", "Mg in place of Ir at the grain boundaries of IrAl (CsCl type), in which the boundary changes"], "method": "Plane-wave PAW r²SCAN, at a cutoff of 570 eV, with no spin–orbit coupling, zero-point energy or entropy. The periodic cell has 156 sites and one guest for every 0.85 nm² of the boundary, 9.0 Å from its images. Its size is fixed, and its second boundary, whose atoms are held, is 12.8 Å away. The learned potential PET-MAD proposed forms at the boundary from 31 starts. r²SCAN relaxed 4 of those forms, mostly the likeliest to be lowest. The perfect crystal, in a cell of 128 sites, was searched likewise. Throughout, the perfect crystal included, the guest replaces one Ir atom. It may prefer another sort of site, which isn't compared here. A guest beside a vacancy wasn't tried, and a large one may lie lower there. Relaxations ran to 0.015 eV/Å, looser than the program's default, on 4 k-points with a Gaussian smearing of 0.25 eV. Each energy is a single point on 26 k-points, at a smearing of 0.15 eV, with a search for lower electronic states, extrapolated to no smearing. In those the program solves a few k-points and interpolates to the rest, which isn't its default, and the search's trials take a coarser mesh. The other cells' meshes are about as dense. The other methods are such single points on r²SCAN's lowest structures, scaled to their own volume of IrAl: PBEsol (330 eV, lengths × 0.9984) and RPBE (330 eV, lengths × 1.0128). Neighbours are an element's atoms up to 1.25 times as far as its nearest. A segregation energy is a form's energy less that of the guest's lowest form in the perfect crystal, so a negative one means that the boundary binds it. Whether the guest would dissolve or precipitate isn't tested.", "known_errors": "In our tests on 6 cases in conducting compounds, twice the area moved the lowest segregation energy by 0.03 eV on average (3% of the mean size, and at most 0.05 eV), and the change in the work of separation by 0.02 eV on average (2% of the mean size, and at most 0.03 eV). Harder searches on other potentials found a form over 0.05 eV lower, in the bulk or at the boundary, in 1 of 20 random cases, and on the faces in 1 of 20. The wider cells were of NiAl, RuAl and TiN, the searches were in those, ZrN and TaN, and neither had a silicide or an antisite. Perfect IrAl is barely stable against vacancies, and in r²SCAN slightly unstable. ", "lab_check": "Too few measurements could be compared to pass or fail our segregation energies in conducting compounds. Against the only one, a loosely measured free energy in NiAl, r²SCAN bound the guest too strongly, by 438% of the measured size.", "clean_boundary": {"method": "r²SCAN", "crystal": "CsCl type", "sigma": 5, "disorientation_deg": 36.87, "energy_J_m2": 1.369, "excess_volume_A": 0.5, "work_of_separation_J_m2": 3.67, "roomiest_hole_radius_A": 2.25, "roomiest_hole_radius_in_the_bulk_A": 1.67, "repeat_in_coincidence_cells": 1, "found_by": "A search of 1,011 trials on interatomic potentials, ranked by the learned PET-MAD, varied the grains' slide, the boundary's number of atoms and its repeat, at the crystal's composition. r²SCAN relaxed the lowest candidates, and this is the lowest of those that ended soundly, or the simplest that ties with it."}, "in_the_perfect_crystal": [{"form": "in place of Ir", "r²SCAN": {"site_without_the_guest": {"neighbours": "8 Al at a mean 2.59 Å and 6 Ir at a mean 2.99 Å", "Voronoi_volume_A3": 13.4}, "guest_to_neighbours_A": {"Al": [2.64, 2.64, 2.64, 2.64, 2.64, 2.64, 2.64, 2.64], "Ir": [2.97, 2.97, 2.97, 2.97, 2.97, 2.97]}, "guest_Voronoi_volume_A3": 13.8, "largest_move_of_the_host_A": 0.05, "guest_Bader_charge_e": 1.6}}], "at_the_boundary": [{"form": "in place of Ir, 1.3 Å from the plane", "such_places_per_nm2": 7.06, "r²SCAN": {"site_without_the_guest": {"neighbours": "6 Al at a mean 2.58 Å and 5 Ir at a mean 2.88 Å", "Voronoi_volume_A3": 14.6}, "guest_to_neighbours_A": {"Ir": [2.46, 2.92, 2.93, 2.98, 3.02], "Al": [2.69, 2.69, 2.71, 2.71, 2.81, 2.81]}, "guest_Voronoi_volume_A3": 16.0, "largest_move_of_the_host_A": 0.18, "guest_Bader_charge_e": 1.59, "segregation_energy_eV": -1.05}}, {"form": "in place of Ir, on the plane (the roomiest site)", "such_places_per_nm2": 3.53, "r²SCAN": {"site_without_the_guest": {"neighbours": "8 Al at a mean 2.67 Å and 6 Ir at a mean 3.16 Å", "Voronoi_volume_A3": 15.3}, "guest_off_that_site_A": 0.55, "guest_to_neighbours_A": {"Al": [2.7, 2.7, 2.7, 2.7, 3.06, 3.06, 3.06, 3.06], "Ir": [2.78, 2.78, 2.98, 2.98, 3.38, 3.38]}, "guest_Voronoi_volume_A3": 17.0, "largest_move_of_the_host_A": 0.19, "guest_Bader_charge_e": 1.6, "segregation_energy_eV": -0.99}}, {"form": "in place of Ir, 2.1 Å from the plane", "such_places_per_nm2": 7.06, "r²SCAN": {"site_without_the_guest": {"neighbours": "8 Al at a mean 2.62 Å and 5 Ir at a mean 2.99 Å", "Voronoi_volume_A3": 14.1}, "guest_to_neighbours_A": {"Al": [2.72, 2.72, 2.76, 2.76, 2.76, 2.76, 2.82, 2.82], "Ir": [2.74, 2.93, 2.93, 3.11, 3.16]}, "guest_Voronoi_volume_A3": 16.0, "largest_move_of_the_host_A": 0.25, "guest_Bader_charge_e": 1.6, "segregation_energy_eV": -0.46}}, {"form": "in place of Ir, 3.1 Å from the plane (the tightest site)", "such_places_per_nm2": 7.06, "r²SCAN": {"site_without_the_guest": {"neighbours": "8 Al at a mean 2.60 Å and 6 Ir at a mean 3.02 Å", "Voronoi_volume_A3": 13.6}, "guest_to_neighbours_A": {"Al": [2.61, 2.61, 2.61, 2.62, 2.71, 2.71, 2.71, 2.71], "Ir": [2.81, 2.94, 2.94, 2.96, 3.1, 3.22]}, "guest_Voronoi_volume_A3": 14.1, "largest_move_of_the_host_A": 0.09, "guest_Bader_charge_e": 1.59, "segregation_energy_eV": -0.02}}], "lowest_form": {"segregation_energy_eV": {"r²SCAN": -1.05, "PBEsol": -1.08, "RPBE": -1.06}, "agreement": "The methods agree on the sign. In r²SCAN, PBEsol and RPBE the boundary binds the guest. They span 0.03 eV, or 3% of the largest."}, "cohesion": {"method": "The cell is parted at the weakest cut that was found for the clean boundary (others may be as weak) by 13 Å of vacuum, with a dipole correction, and relaxed. The change in the work of separation is the guest's energy on the faces less that in its lowest form at the boundary (Rice and Wang's measure), so a positive one strengthens it and a negative one embrittles it. This is ideal brittle parting, with no plasticity, and it matters only as far as the guest gathers there. r²SCAN relaxed 6 of the potential's forms on the faces.", "lab_check": "Too few measurements could be compared to pass or fail our changes to cohesion in conducting compounds. r²SCAN had the right sign for 0 of 2 guests that mechanical tests find to strengthen NiAl's boundaries, or for 2 of 2 with the guest left where the cut finds it. No other compound was checked.", "with_the_guest_in_its_lowest_form_on_or_just_under_either_face": {"form": "0.6 Å beneath the outermost plane of a face that ends in Al, though open to the vacuum, with one Ir site left empty on the other face", "r²SCAN": {"site_without_the_guest": {"neighbours": "6 Al at a mean 2.53 Å and 4 Ir at a mean 2.98 Å"}, "guest_to_neighbours_A": {"Ir": [2.65, 2.65, 2.68, 2.68], "Al": [2.98, 3.05, 3.08]}, "largest_move_of_the_host_A": 0.12, "guest_Bader_charge_e": 1.54, "change_in_work_function_eV": -0.43, "segregation_energy_eV": -2.79}, "change_in_work_of_separation_eV_per_guest": {"r²SCAN": -1.73, "PBEsol": -1.71, "RPBE": -1.41}, "at_this_coverage": {"r²SCAN": {"J_m2": -0.33, "percent_of_the_clean_work": -8.9}}, "agreement": "The methods agree on the sign. In r²SCAN, PBEsol and RPBE it lowers the work of separation of the boundary. They span 0.32 eV, or 18% of the largest."}, "with_the_guest_left_where_that_cut_finds_it": "the same form"}, "structure": {"about": "The lowest form at the boundary, relaxed in r²SCAN, in Å, from the guest outwards. The boundary is normal to z.", "cell": [[8.981, 0.0, 0.0], [0.0, 9.467, 0.0], [0.0, 0.0, 25.613]], "atoms": "Mg 0.00 0.00 0.00; Ir 0.00 0.22 2.45; Al 1.59 -1.95 -0.94; Al -1.59 -1.95 -0.94; Al 1.52 0.97 -2.02; Al -1.52 0.97 -2.02; Al -1.50 2.07 1.18; Al 1.50 2.07 1.18; Ir 2.92 0.06 -0.20; Ir -2.92 0.05 -0.20; Ir 0.00 2.81 -0.99; Ir 0.00 -0.94 -2.87; Ir 0.00 -2.92 1.05; Ir -2.97 0.17 2.38; Ir 2.97 0.17 2.38; Al 1.48 -1.78 3.03; Al -1.47 -1.78 3.03; Ir 0.00 -3.74 -1.99; Ir 2.99 2.85 -0.96; Ir -3.00 2.85 -0.96; Ir -2.99 -2.90 1.09; Ir 2.99 -2.90 1.09; Ir 3.00 -0.97 -2.96; Ir -3.00 -0.97 -2.96; Ir 0.00 1.88 -3.89; Ir 0.00 2.98 3.24; Al -1.51 1.04 4.22; Al 1.51 1.04 4.22; Al 4.49 -1.83 -0.86; Al 1.49 -4.70 -0.20; Al -1.49 -4.70 -0.20; Al 1.49 3.76 -2.90; Al -1.50 3.76 -2.90; Al 4.49 0.93 -1.95; Al -4.49 1.99 1.13; Al 1.49 -2.83 -3.89; Al -1.49 -2.83 -3.89; Al 1.49 -0.03 -4.82; Al -1.49 -0.03 -4.82; Ir 3.01 -3.77 -2.01; Ir -3.01 -3.77 -2.01; Ir 0.00 -0.91 5.17; Ir 3.00 1.88 -3.90; Ir -3.00 1.88 -3.90; Ir -3.00 2.95 3.22; Ir 3.00 2.95 3.22; Al -1.51 -4.61 2.42; Al 1.51 -4.61 2.42; Ir 0.00 -3.65 4.19; Al -4.49 -1.76 3.04; Ir -2.99 -0.89 5.15; Ir 2.99 -0.89 5.15; Ir 0.00 -1.92 -5.80; Al -4.49 1.01 4.18; Ir -2.99 -3.65 4.20; Ir 3.00 -3.65 4.20; Ir 0.00 1.95 6.11; Al 4.49 -4.68 -0.19; Al 4.49 3.73 -2.90; Al -1.50 3.85 5.12; Al 1.50 3.85 5.12; Al 4.49 -2.84 -3.90; Al 4.49 -0.03 -4.83; Al 1.50 2.83 -5.79; Al -1.50 2.83 -5.79; Ir 0.00 4.72 -4.80; Ir 0.00 0.91 -6.71; Ir 2.99 -1.92 -5.80; Ir -2.99 -1.92 -5.80; Al -1.50 -2.76 6.10; Al 1.50 -2.76 6.10; Al -4.49 -4.61 2.42; Ir -3.00 1.95 6.11; Ir 3.00 1.95 6.11; Al -1.50 0.03 7.02; Al 1.50 0.03 7.02; Ir 2.99 4.71 -4.81; Ir -2.99 4.71 -4.81; Ir 2.99 0.91 -6.71; Ir -2.99 0.91 -6.71; Al -4.49 3.85 5.12; Al 4.49 2.83 -5.80; Al 1.50 -3.84 -6.72; Al -1.50 -3.84 -6.72; Al 1.50 -0.96 -7.71; Al -1.50 -0.96 -7.71; Al -4.49 -2.76 6.10; Ir 0.00 -1.87 8.02; Al -4.49 0.03 7.02; Ir 0.00 -4.69 7.02; Ir 0.00 3.76 -7.65; Al 1.50 2.87 8.00; Al -1.50 2.87 8.00; Ir 2.99 -1.87 8.01; Ir -2.99 -1.87 8.01; Al 1.50 1.86 -8.62; Al -1.50 1.86 -8.62; Al 4.49 -3.84 -6.72; Ir -2.99 -4.69 7.02; Ir 2.99 -4.69 7.02; Ir 0.00 0.95 8.92; Al 4.49 -0.96 -7.71; Ir 2.99 3.77 -7.66; Ir -2.99 3.77 -7.66; Ir 0.00 -2.93 -8.63; Ir 2.99 0.95 8.92; Ir -2.99 0.95 8.92; Ir 2.99 -2.92 -8.62; Ir -2.99 -2.92 -8.62; Ir 0.00 -0.05 -9.61; Al 4.49 2.88 8.00; Al 1.50 -3.80 8.93; Al -1.50 -3.80 8.93; Al 4.49 1.86 -8.62; Ir -2.99 -0.05 -9.61; Ir 2.99 -0.05 -9.61; Al 1.50 -0.93 9.92; Al -1.50 -0.93 9.92; Ir 0.00 3.80 9.87; Al 1.50 -1.95 -10.40; Al -1.50 -1.95 -10.40; Al 4.49 -3.80 8.93; Ir 0.00 2.73 -10.41; Al 1.50 4.67 -9.75; Al -1.50 4.67 -9.75; Al 4.49 -0.93 9.92; Ir 2.99 3.80 9.87; Ir -2.99 3.80 9.87; Al 1.50 1.88 10.83; Al -1.50 1.88 10.83; Ir 2.99 2.73 -10.41; Ir -2.99 2.73 -10.41; Ir 0.00 -2.91 10.83; Al 4.49 -1.95 -10.40; Ir 2.99 -2.91 10.83; Ir -2.99 -2.91 10.83; Al 4.49 4.67 -9.75; Ir 0.00 -0.04 11.82; Al 1.50 0.88 -11.70; Al -1.50 0.88 -11.70; Al 4.49 1.88 10.83; Ir 2.99 -0.04 11.82; Ir -2.99 -0.04 11.82; Ir 0.00 -3.69 -11.70; Al 4.49 0.88 -11.70; Ir 2.99 -3.69 -11.70; Ir -2.99 -3.69 -11.70; Al 1.50 -1.95 12.61; Al -1.50 -1.95 12.61; Ir 0.00 2.73 12.62; Al 1.50 4.67 11.95; Al -1.50 4.67 11.95; Ir 2.99 2.73 12.62; Ir -2.99 2.73 12.62; Al 4.49 -1.95 12.61; Al 4.49 4.67 11.95"}, "run_times": ["relaxations with the learned potential PET-MAD, which propose the guest's sites, 3 runs (128 to 156 atoms): 41 to 167 s each on 16 vCPUs (AMD EPYC, Intel Xeon).", "r²SCAN relaxation, 8 runs (128 to 156 atoms): 139 to 652 s each on 8 vCPUs (AMD EPYC, AMD EPYC 9755, Intel Xeon).", "r²SCAN single point, with a search for lower electronic states, in the DFT code, 3 runs (128 to 156 atoms): 34 to 68 s each on one H200.", "r²SCAN single point, with a search for lower electronic states, in the DFT code, 5 runs (128 to 156 atoms): 497 to 1,372 s each on 16 vCPUs (AMD EPYC, AMD EPYC 9755).", "PBEsol stresses of the perfect crystal, for its lattice, in the DFT code (2 atoms): 8 s on 16 vCPUs (AMD EPYC).", "PBEsol single point, with a search for lower electronic states, in the DFT code, 3 runs (128 to 156 atoms): 93 to 279 s each on 16 vCPUs (AMD EPYC, Intel Xeon).", "PBEsol single point, with a search for lower electronic states, in the DFT code (128 atoms): 16 s on one H200.", "RPBE stresses of the perfect crystal, for its lattice, in the DFT code (2 atoms): 8 s on 16 vCPUs (AMD EPYC).", "RPBE single point, with a search for lower electronic states, in the DFT code, 3 runs (128 to 156 atoms): 63 to 307 s each on 16 vCPUs (AMD EPYC).", "RPBE single point, with a search for lower electronic states, in the DFT code, 2 runs (128 to 156 atoms): 29 s each on one H200.", "r²SCAN relaxation, 6 runs (156 atoms): 204 to 1,207 s each on 16 vCPUs (AMD EPYC, Intel Xeon).", "r²SCAN relaxation, 2 runs (156 atoms): 18 to 22 s each on one H100.", "r²SCAN single point, with a search for lower electronic states, in the DFT code (156 atoms): 62 s on one H100.", "PBEsol single point, with a search for lower electronic states, in the DFT code, 2 runs (156 atoms): 25 to 28 s each on one H100.", "RPBE single point, with a search for lower electronic states, in the DFT code (156 atoms): 24 s on one H100."]}